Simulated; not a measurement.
{"formula": "Ba3Cd2As4", "space_group": "C2/m", "property": "electric field gradients and quadrupole couplings", "method": {"name": "r²SCAN+rVV10", "program": "dft", "known_error": "These runs use's own PAW data, which differ from the ground state's."}, "notes": ["The gradients are for atoms at rest. Vzz is the tensor's principal value of largest size. A coupling is the size of eQVzz/h, for the isotope's tabulated quadrupole moment Q (Stone, IAEA, INDC(NDS)-0833, 2021). A site's number counts its element's sites in the structure's order."], "caution": "Some of these results are doubtful; see the notes after them.", "structure": {"cell": {"a": 17.075, "b": 4.6, "c": 7.29, "beta": 112.24}, "sites": [["Ba", "2a", 0, 0, 0], ["Ba", "4i", 0.1425, 0, 0.5782], ["Cd", "4i", 0.3313, 0, 0.0292], ["As", "4i", 0.2073, 0, 0.1907], ["As", "4i", 0.4946, 0, 0.3256]], "relaxed_in": "r²SCAN+rVV10", "starting_structure": "a measured one from the Crystallography Open Database"}, "values": {"sites": {"Ba1": {"Vzz_1e21_V_per_m2": 8.56, "asymmetry": 0.73, "isotope": "137Ba", "quadrupole_coupling_size_MHz": 48.9, "highest_NQR_line_MHz": 26.5}, "Ba2": {"Vzz_1e21_V_per_m2": 2.57, "asymmetry": 0.26, "isotope": "137Ba", "quadrupole_coupling_size_MHz": 14.7, "highest_NQR_line_MHz": 7.42}, "Cd": {"Vzz_1e21_V_per_m2": -4.19, "asymmetry": 0.8}, "As1": {"Vzz_1e21_V_per_m2": 6.4, "asymmetry": 0.9, "Vzz_axis": "along b", "isotope": "75As", "quadrupole_coupling_size_MHz": 48.2, "highest_NQR_line_MHz": 27.1}, "As2": {"Vzz_1e21_V_per_m2": 26.6, "asymmetry": 0.64, "Vzz_axis": "towards a neighbouring As", "isotope": "75As", "quadrupole_coupling_size_MHz": 200, "highest_NQR_line_MHz": 107}}}, "ground_state": {"method": "r²SCAN+rVV10", "program": "dft", "energy_above_hull_meV_per_atom": 0, "magnetic_order": "none"}, "notes_on_the_results": {"notes": ["By Löwdin's projections in the DFT code, As1's p orbital along the axis of Vzz holds 1.40 electrons, and the two across it 1.44 each on average; As2's p orbital along the axis of Vzz holds 0.98 electrons, and the two across it 1.43 each on average. These counts move charge from anions to cations, so they compare only between sites with like neighbours, and to about 0.03 electron. In our tests such counts followed large changes of a gradient, but not always those of about 10%.", "At Ba1, Ba2 and Cd, a coarser mesh of k-points may change the gradient by up to a quarter, or by 0.04 × 10²¹ V/m² where it is small.", "Where the asymmetry is near 1, Vzz's sign and axis say little.", "The remaining notes are on the crystal's structure and ground state.", "The ground state's bands, in r²SCAN+rVV10, touch or overlap only slightly, and that functional can close a real gap."]}, "run_times": {"this_property": ["r²SCAN+rVV10 single point with electric field gradients (9 atoms, 1,536 k-points): 74 s on 16 vCPUs (Intel Xeon).", "r²SCAN+rVV10 single point with electric field gradients on a coarser k-mesh as a check (9 atoms, 768 k-points): 5.0 min on 4 vCPUs (Intel Xeon).", "r²SCAN+rVV10 single point (9 atoms, 160 k-points): 37 s on 4 vCPUs (AMD EPYC).", "Together these used 42 vCPU-minutes."]}}